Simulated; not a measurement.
{"material": "HfO2 with Al on 3.12% of the cation sites, Y on 3.12% of the cation sites and compensating vacancies on 1.56% of the O sites, stress-free", "series": ["Fluorite oxides with 1 Al on cation sites, 1 Y on cation sites and 1 anion vacancy, in a cell of 32 formula units, stress-free: the host changes", "HfO2 with 1 Al on cation sites, 1 X on cation sites and 1 anion vacancy, in a cell of 32 formula units, stress-free: the element X changes", "HfO2 with n Al on cation sites, n Y on cation sites and n anion vacancies, in a cell of 32 formula units, stress-free: the number n changes"], "method": "Plane-wave PAW DFT in our DFT code, with static nuclei, in a neutral periodic cell of 32 formula units, Hf30AlYO63. Structures were searched with the learned potential PET-MAD, which also proposed the steps, and relaxed on r²SCAN+rVV10's forces at the k-point (¼, ¼, ¼). Values in r²SCAN, PBEsol and LDA are each relaxed again in that functional, on its own lattice, and HSE06's are single points on the r²SCAN+rVV10 structures. Energies, gaps and charges are taken on four k-points that include Γ, after a search for lower electronic states, which also tries spin in the main method, and in the others if the gap is narrow. A gap is between the last filled and the first empty level there, a defect's included. The smooth cutoff is centred at 570 eV, or 510 eV in HSE06. The cell's edges are free and its angles held. The polar phase's long axis is a, its polar and spacer layers alternate along b, and its polar axis is c. Space groups are those of the pure oxides. The starting state was tested for a plateau by relaxing its atoms further, towards 0.001 eV/Å, and then its cell if they moved, and any fall of over 0.5 meV per formula unit was kept. The reversed states and any minimum on a route weren't tested so. The cations are in one fixed quasi-random arrangement. Coordinations are Hoppe's effective ones, with their weighted bond lengths. The dopants' and vacancies' sites aren't searched again in the reversed state, so it can differ in energy. Uniform reversal is a climbing elastic band on which the rows of anions along c are held in step, as is the ions' net shift along a and b. The atoms are otherwise free. A barrier is its top over the starting state. That top wasn't tested for a second unstable direction, so a lower way may lie beside it. The polarisation is half the charge that a reversal moves along c, by Berry phases. Those phases, and the images' and the reversed state's energies, are at (¼, ¼, ¼). The steepest slope is the field along c at which the band's own path would run downhill throughout. Nothing is relaxed in a field, so it only estimates the intrinsic coercive field. Real films switch by nuclei and moving walls, at lower fields. The free path holds no atoms, and its barrier depends on the cell's size. It was searched with PET-MAD, on which its way between the saddles rests. The other methods have only the saddle that is highest in the main one.", "known_errors": ["The checks against measurements give mean differences, for r²SCAN+rVV10 unless another method is named. Our marks were set beforehand. A value's is in brackets, and changes between compositions or stresses have to be within 50% of their size, with 80% going the right way.", "The polarisation by the tetragonal route, against spontaneous ones inferred from Y-doped HfO2 films: 12% off on 3 values (mark 20%). This met our marks.", "That polarisation, against √3 times the remanent one of (111) HfO2 films with Ce, Y or Zr: 2.1 times as large on 5 values (mark 20%); the changes are 46% off; 2 of 2 go the right way. This missed our marks. A remanent value counts only the part of a film that is polar and switches.", "The steepest slope of a uniform reversal's energy against its polarisation, on the route where it's least, against the coercive fields along c of (111) HfO2 films with Ce, Y or Zr: 7.7 times as large on 5 values (mark 50%). This missed our marks. Films switch by nuclei and moving walls.", "Barriers have no measured values. Other dopants weren't checked, nor the effects of vacancies or strain.", "VASP's r²SCAN+rVV10 differs by 4% on 22 barriers (of 74 meV per formula unit on average).", "In undoped crystals, on 24 barriers (of 106 meV per formula unit on average), the differences from the RPA are 5% for r²SCAN+rVV10, 7% for r²SCAN, 5% for PBEsol, 9% for LDA and 12% for HSE06.", "The free path is searched twice, the second time harder, and the lower sound one is kept. ", "Our DFT code warns that the Berry phases' mesh is coarse, but 2×2×4 k-points changed 15 polarisations by 0.3% at most.", "Another quasi-random arrangement of the dopants changed 48 uniform barriers by 11% on average, and 37 meV per formula unit at most."], "starting_state": {"r²SCAN+rVV10": {"a_b_c_A": [5.238, 5.026, 5.062], "volume_per_cation_site_A3": 33.31, "by_element": {"Al": {"coordination": 4.9, "bond_A": 1.882, "bader_charge_e": 2.58}, "Hf": {"coordination": 6.6, "bond_A": 2.126, "bader_charge_e": 2.73}, "Y": {"coordination": 6.8, "bond_A": 2.257, "bader_charge_e": 2.25}, "O": {"coordination": 3.3, "bond_A": 2.119, "bader_charge_e": -1.38}}, "mean_anion_shifts_from_fluorite_A": {"tetragonal_along_a": 0.349, "polar_along_c": 0.256, "antipolar_along_c": 0.268}}, "gap_eV": {"r²SCAN+rVV10": 4.22, "HSE06": 5.41}}, "uniform_reversal": {"by the tetragonal structure": {"motion": "The threefold oxygens go back through their fluorite sites, and the same layers end polar.", "barrier_meV_per_formula_unit": {"r²SCAN+rVV10": 59.0, "r²SCAN": 55.6, "PBEsol": 56.3, "LDA": 58.6, "HSE06": 52.7}, "polarisation_uC_per_cm2": {"r²SCAN+rVV10": 48.0, "r²SCAN": 46.0, "PBEsol": 48.5, "LDA": 50.9}, "steepest_slope_as_a_field_there_and_back_MV_per_cm": {"r²SCAN+rVV10": [18.8, 14.7], "r²SCAN": [18.3, 13.3], "PBEsol": [17.8, 14.5], "LDA": [19.0, 16.2]}, "reversed_state's_energy_meV_per_formula_unit": {"r²SCAN+rVV10": 9.5, "r²SCAN": 11.8, "PBEsol": 8.2, "LDA": 6.7}, "r²SCAN+rVV10": {"tetragonal_minimum": "a distorted one, in which only 46% of the Hf and Zr that could have eight bonds keep them", "anions'_mean_travel_against_the_cations_A": 0.523, "effective_charge_of_an_anion_over_that_travel_e": -1.94, "images": {"charge_switched_uC_per_cm2": [0.0, 6.1, 13.6, 22.8, 30.0, 37.7, 45.0, 53.8, 63.2, 70.6, 81.3, 89.6, 96.1], "energy_meV_per_formula_unit": [0.0, 12.4, 40.9, 56.0, 49.7, 35.3, 26.0, 36.6, 53.3, 58.9, 46.5, 21.7, 9.5], "largest_force_left_eV_per_A": 0.03}}, "top": {"r²SCAN+rVV10": {"a_b_c_A": [5.216, 5.067, 5.071], "volume_per_cation_site_A3": 33.51, "by_element": {"Al": {"coordination": 4.0, "bond_A": 1.784, "bader_charge_e": 2.57}, "Hf": {"coordination": 6.3, "bond_A": 2.117, "bader_charge_e": 2.73}, "Y": {"coordination": 7.2, "bond_A": 2.29, "bader_charge_e": 2.26}, "O": {"coordination": 3.1, "bond_A": 2.105, "bader_charge_e": -1.38}}, "mean_anion_shifts_from_fluorite_A": {"tetragonal_along_a": 0.298, "polar_along_c": -0.123, "antipolar_along_c": -0.1}}, "gap_eV": {"r²SCAN+rVV10": 4.76, "HSE06": 5.92}}}, "with the layers changing roles": {"motion": "The spacer layers turn polar as the polar ones turn into spacers. Halfway is the Pbcn structure, or the tetragonal one where the antipolar shift vanishes.", "barrier_meV_per_formula_unit": {"r²SCAN+rVV10": 83.9, "r²SCAN": 60.0, "PBEsol": 81.5, "HSE06": 48.9}, "HSE06_along_the_band": {"about": "The r²SCAN+rVV10 top is image 8, where the start is 0. HSE06 was run on each inner image whose r²SCAN+rVV10 energy over the start is positive and exceeds 80% of HSE06's at that top, and its highest counts as its top. Its own path wasn't relaxed.", "energy_by_image_meV_per_formula_unit": {"2": 27.2, "3": 40.5, "4": 36.8, "5": 20.2, "6": 8.4, "7": 24.0, "8": 44.4, "9": 48.9, "10": 40.4}}, "another_way": "In r²SCAN+rVV10 this band keeps an antipolar shift halfway, as the Pbcn structure does. A second band to the same state, begun by the tetragonal structure, has a barrier of 56.3 meV per formula unit. So this route's other values aren't for the lowest way to that state. It's also under the other routes' barriers to reversal.", "polarisation_uC_per_cm2": {"r²SCAN+rVV10": 47.6, "r²SCAN": 45.2, "PBEsol": 48.0, "LDA": 50.8}, "steepest_slope_as_a_field_there_and_back_MV_per_cm": {"r²SCAN+rVV10": [12.5], "r²SCAN": [18.0, 12.0], "PBEsol": [15.2, 11.6]}, "reversed_state's_energy_meV_per_formula_unit": {"r²SCAN+rVV10": 20.6, "r²SCAN": 20.7, "PBEsol": 21.0, "LDA": 22.2}, "no_field": "In LDA the band takes another way, or is too irregular for one.", "antipolar_shift_near_halfway_A": {"r²SCAN+rVV10": 0.39, "r²SCAN": 0.4, "PBEsol": 0.39, "LDA": 0.03}, "r²SCAN+rVV10": {"anions'_mean_travel_against_the_cations_A": 0.52, "effective_charge_of_an_anion_over_that_travel_e": -1.93, "images": {"charge_switched_uC_per_cm2": [0.0, 9.7, 19.8, 29.1, 36.9, 43.3, 47.9, 51.3, 58.5, 65.7, 74.9, 85.6, 95.2], "energy_meV_per_formula_unit": [0.0, 14.8, 47.4, 72.5, 80.0, 74.5, 70.1, 76.6, 84.0, 78.4, 58.8, 32.0, 20.6], "largest_force_left_eV_per_A": 0.04}}, "top": {"r²SCAN+rVV10": {"a_b_c_A": [5.504, 5.001, 5.125], "volume_per_cation_site_A3": 35.26, "by_element": {"Al": {"coordination": 4.7, "bond_A": 1.864, "bader_charge_e": 2.58}, "Hf": {"coordination": 5.7, "bond_A": 2.082, "bader_charge_e": 2.73}, "Y": {"coordination": 6.0, "bond_A": 2.237, "bader_charge_e": 2.26}, "O": {"coordination": 2.9, "bond_A": 2.078, "bader_charge_e": -1.38}}, "mean_anion_shifts_from_fluorite_A": {"tetragonal_along_a": 0.476, "polar_along_c": -0.072, "antipolar_along_c": 0.306}}, "gap_eV": {"r²SCAN+rVV10": 4.3, "HSE06": 5.49}}}, "across the cation planes": {"motion": "The threefold oxygens go on through a plane of cations, by the Pbcm structure. That moves charge the opposite way to the other two routes.", "barrier_meV_per_formula_unit": {"r²SCAN+rVV10": 148.0, "r²SCAN": 161.3, "PBEsol": 148.5, "LDA": 143.7, "HSE06": 177.0}, "polarisation_uC_per_cm2": {"r²SCAN+rVV10": 70.4, "r²SCAN": 71.8, "PBEsol": 70.0, "LDA": 69.5}, "steepest_slope_as_a_field_there_and_back_MV_per_cm": {"r²SCAN+rVV10": [15.6, 15.3], "r²SCAN": [16.5, 16.1], "PBEsol": [16.1, 15.8], "LDA": [16.4, 16.3]}, "reversed_state's_energy_meV_per_formula_unit": {"r²SCAN+rVV10": -0.7, "r²SCAN": -0.8, "PBEsol": -0.7, "LDA": -0.7}, "r²SCAN+rVV10": {"anions'_mean_travel_against_the_cations_A": 0.734, "effective_charge_of_an_anion_over_that_travel_e": -2.02, "images": {"charge_switched_uC_per_cm2": [0.0, 8.2, 18.7, 33.3, 50.4, 69.1, 89.4, 107.4, 121.8, 132.5, 140.8], "energy_meV_per_formula_unit": [0.0, 12.7, 36.2, 81.2, 128.5, 147.9, 127.3, 82.2, 36.9, 11.4, -0.7], "largest_force_left_eV_per_A": 0.03}}, "top": {"r²SCAN+rVV10": {"a_b_c_A": [5.237, 4.983, 4.982], "volume_per_cation_site_A3": 32.51, "by_element": {"Al": {"coordination": 4.9, "bond_A": 1.871, "bader_charge_e": 2.58}, "Hf": {"coordination": 6.2, "bond_A": 2.115, "bader_charge_e": 2.72}, "Y": {"coordination": 6.6, "bond_A": 2.266, "bader_charge_e": 2.24}, "O": {"coordination": 3.1, "bond_A": 2.097, "bader_charge_e": -1.37}}, "mean_anion_shifts_from_fluorite_A": {"tetragonal_along_a": 0.348, "polar_along_c": 0.607, "antipolar_along_c": 0.608}}, "gap_eV": {"r²SCAN+rVV10": 4.14, "HSE06": 5.24}}}}, "lowest_free_path_found": {"search": "PET-MAD relaxed 14 paths, towards 3 reversed states. The one that was kept, by its r²SCAN+rVV10 top, began as the route by the tetragonal structure, taken as a moving front. It has 2 high summits in PET-MAD, of which r²SCAN+rVV10 refined 2. No path began from the second, lower band with the layers changing roles, which might have led to a lower one.", "barrier_meV_per_formula_unit": {"r²SCAN+rVV10": 44.9, "r²SCAN": 43.4, "PBEsol": 42.5, "HSE06": 39.4}, "r²SCAN+rVV10": {"barrier_eV_per_cell": 1.44, "barrier_over_the_lowest_uniform_one": 0.8, "rows_of_oxygen_at_the_top": {"under a fifth of the way": 3, "on their way": 5, "over four fifths of the way": 0}}, "top": {"r²SCAN+rVV10": {"a_b_c_A": [5.206, 5.064, 5.07], "volume_per_cation_site_A3": 33.41, "by_element": {"Al": {"coordination": 4.0, "bond_A": 1.782, "bader_charge_e": 2.57}, "Hf": {"coordination": 6.4, "bond_A": 2.124, "bader_charge_e": 2.73}, "Y": {"coordination": 7.2, "bond_A": 2.281, "bader_charge_e": 2.26}, "O": {"coordination": 3.2, "bond_A": 2.111, "bader_charge_e": -1.38}}, "mean_anion_shifts_from_fluorite_A": {"tetragonal_along_a": 0.302, "polar_along_c": 0.12, "antipolar_along_c": 0.115}}, "gap_eV": {"r²SCAN+rVV10": 4.67, "HSE06": 5.86}}}, "changes": {"from": "HfO2, stress-free", "the barrier to uniform reversal by the tetragonal structure, in meV per formula unit": {"r²SCAN+rVV10": -26.6, "r²SCAN": -29.0, "PBEsol": -23.5, "LDA": -20.3, "HSE06": -27.5, "methods_agree_on_the_sign": "yes"}, "the barrier to uniform reversal with the layers changing roles, in meV per formula unit": {"r²SCAN+rVV10": -8.9, "r²SCAN": -5.5, "PBEsol": -8.8, "HSE06": -3.1, "methods_agree_on_the_sign": "yes among these, but there is no value in LDA"}, "the barrier to uniform reversal across the cation planes, in meV per formula unit": {"r²SCAN+rVV10": -19.7, "r²SCAN": -20.7, "LDA": -22.5, "HSE06": -23.1, "methods_agree_on_the_sign": "yes"}, "the barrier on the lowest free path found, in meV per formula unit": {"methods_agree_on_the_sign": "yes among these, but there is no value in LDA", "note": "The two paths lead to different reversed states, by different routes, which the methods can rank differently."}, "the polarisation that reverses by the tetragonal structure, in μC/cm²": {"r²SCAN+rVV10": -5.9, "r²SCAN": -6.2, "PBEsol": -5.9, "LDA": -6.0, "methods_agree_on_the_sign": "yes"}, "the polarisation that reverses across the cation planes, in μC/cm²": {"r²SCAN+rVV10": 2.2, "r²SCAN": 2.5, "PBEsol": 2.3, "LDA": 2.1, "methods_agree_on_the_sign": "yes"}}, "r²SCAN+rVV10_structure_at_the_top_by_the_tetragonal_structure": {"cell_A": [[10.432, 0.0, 0.0], [0.0, 10.135, 0.0], [0.0, 0.0, 10.143]], "fractional_positions": {"Al": "0.0361 0.0414 0.0556", "Hf": "0.9945 0.0023 0.5264; 0.0062 0.2503 0.2693; 0.0000 0.2432 0.7783; 0.9830 0.5124 0.0271; 0.9844 0.5005 0.5185; 0.0055 0.7651 0.2593; 0.0204 0.7265 0.7690; 0.2598 0.0088 0.2782; 0.2560 0.0052 0.7809; 0.2480 0.2605 0.0204; 0.2296 0.2505 0.5288; 0.2629 0.5049 0.7791; 0.2465 0.7525 0.0219; 0.2340 0.7469 0.5233; 0.4921 0.0053 0.0321; 0.4806 0.0106 0.5301; 0.5082 0.2504 0.2795; 0.5068 0.2514 0.7777; 0.4960 0.5066 0.0272; 0.4832 0.5101 0.5206; 0.5014 0.7458 0.2801; 0.5101 0.7480 0.7739; 0.7504 0.9888 0.2728; 0.7385 0.0148 0.7646; 0.7451 0.2408 0.0250; 0.7464 0.2381 0.5101; 0.7515 0.5023 0.2764; 0.7400 0.4917 0.7536; 0.7407 0.7468 0.0315; 0.7551 0.7569 0.5325", "Y": "0.2465 0.5078 0.2700", "O": "0.1566 0.1348 0.1480; 0.0986 0.1088 0.3899; 0.1395 0.1089 0.6483; 0.0929 0.0998 0.9004; 0.0918 0.3744 0.1217; 0.1499 0.3530 0.3795; 0.0703 0.3491 0.6201; 0.1671 0.3409 0.8578; 0.1321 0.6440 0.1411; 0.0900 0.6273 0.4016; 0.1423 0.6105 0.6493; 0.1183 0.5965 0.8964; 0.0882 0.8904 0.1223; 0.1634 0.8604 0.3702; 0.0839 0.8515 0.6195; 0.1600 0.8478 0.8658; 0.4015 0.1325 0.1586; 0.3492 0.1357 0.4098; 0.3881 0.1371 0.6603; 0.3514 0.1308 0.9089; 0.3474 0.3940 0.1153; 0.4114 0.3885 0.3774; 0.3277 0.3962 0.6187; 0.4115 0.3938 0.8738; 0.3958 0.6425 0.1414; 0.3561 0.6453 0.4020; 0.3920 0.6379 0.6515; 0.3631 0.6384 0.8972; 0.3371 0.8952 0.1261; 0.4136 0.8988 0.3757; 0.3334 0.8925 0.6267; 0.4161 0.8909 0.8793; 0.6528 0.1109 0.1456; 0.6019 0.1096 0.3976; 0.6359 0.1365 0.6445; 0.5973 0.1159 0.8961; 0.5897 0.3565 0.1272; 0.6605 0.3533 0.3767; 0.5841 0.3873 0.6449; 0.6635 0.3570 0.8797; 0.6426 0.6099 0.1373; 0.5946 0.6010 0.3795; 0.6406 0.6328 0.6362; 0.6142 0.6167 0.8873; 0.5912 0.8640 0.1376; 0.6597 0.8506 0.3852; 0.5942 0.8846 0.6424; 0.6789 0.8686 0.8875; 0.9090 0.1289 0.1319; 0.8530 0.1273 0.3839; 0.8884 0.1306 0.6371; 0.8448 0.1383 0.8800; 0.8396 0.3848 0.1219; 0.9057 0.3861 0.3698; 0.8270 0.3852 0.6131; 0.9119 0.4070 0.8647; 0.8891 0.6228 0.1674; 0.8372 0.6184 0.4172; 0.8916 0.6200 0.6598; 0.8855 0.6789 0.9151; 0.8445 0.8695 0.1446; 0.9033 0.8776 0.3955; 0.8499 0.8812 0.6606"}}, "notes_on_the_results": {"doubts": ["In LDA the band with the layers changing roles settled on another way than in r²SCAN+rVV10, so its top (54.0 meV per formula unit) isn't counted as this route's barrier.", "In LDA no saddle was found near the free path's top, so it has no value there."]}, "run_times": ["tighter r²SCAN+rVV10 relaxations of the phases in our DFT code, 15 runs (95 atoms): 60 to 131 s each on 8 vCPUs (AMD EPYC 9755, Intel Xeon 6975P-C).", "one route's r²SCAN+rVV10 relaxations and elastic bands in our DFT code, with starts and steps from PET-MAD, 5 runs (95 atoms): 836 to 1,459 s each on 8 vCPUs (AMD EPYC 9755).", "a search for paths with PET-MAD, and its r²SCAN+rVV10 saddles in our DFT code, 2 runs (95 atoms): 1,147 to 5,376 s each on 16 vCPUs (Intel Xeon 6975P-C, Intel Xeon Platinum 8259CL).", "r²SCAN+rVV10 single points in our DFT code, with a search for lower electronic states and Bader charges (95 atoms): 2,046 s on 8 vCPUs (AMD EPYC 9755).", "the phases, bands and saddle relaxed again in r²SCAN, in our DFT code, with steps from PET-MAD (95 atoms): 3,020 s on 8 vCPUs (AMD EPYC 9755).", "tighter r²SCAN relaxations of the phases in our DFT code (95 atoms): 339 s on 8 vCPUs (AMD EPYC 9755).", "r²SCAN single points in our DFT code, with a search for lower electronic states (95 atoms): 1,145 s on 8 vCPUs (AMD EPYC 9755).", "the phases, bands and saddle relaxed again in PBEsol, in our DFT code, with steps from PET-MAD (95 atoms): 1,387 s on 8 vCPUs (AMD EPYC 9755).", "tighter PBEsol relaxations of the phases in our DFT code (95 atoms): 307 s on 8 vCPUs (AMD EPYC 9755).", "PBEsol single points in our DFT code, with a search for lower electronic states (95 atoms): 306 s on 8 vCPUs (AMD EPYC 9755).", "the phases, bands and saddle relaxed again in LDA, in our DFT code, with steps from PET-MAD (95 atoms): 3,713 s on 8 vCPUs (AMD EPYC 9755).", "tighter LDA relaxations of the phases in our DFT code (95 atoms): 263 s on 8 vCPUs (AMD EPYC 9755).", "LDA single points in our DFT code, with a search for lower electronic states (95 atoms): 242 s on 8 vCPUs (AMD EPYC 9755).", "HSE06 single points in our DFT code, with a search for lower electronic states, 2 runs (95 atoms): 80 to 82 s each on one H100.", "r²SCAN+rVV10 single points in our DFT code, with a search for lower electronic states and Berry phases (95 atoms): 2,682 s on 8 vCPUs (AMD EPYC 9755).", "r²SCAN single points in our DFT code, with a search for lower electronic states and Berry phases (95 atoms): 2,720 s on 8 vCPUs (AMD EPYC 9755).", "PBEsol single points in our DFT code, with a search for lower electronic states and Berry phases (95 atoms): 706 s on 8 vCPUs (AMD EPYC 9755).", "LDA single points in our DFT code, with a search for lower electronic states and Berry phases (95 atoms): 862 s on 8 vCPUs (AMD EPYC 9755).", "r²SCAN+rVV10 single points in our DFT code, with a search for lower electronic states, 3 runs (95 atoms): 321 to 428 s each on 8 vCPUs (AMD EPYC 9755)."]}